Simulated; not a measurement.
{"formula": "Cu2ZnSiSe4", "space_group": "I-42m", "property": "spin–orbit splittings at the band edges", "method": {"name": "r²SCAN with spin–orbit coupling", "program": "dft", "known_error": "In our tests on 11 semiconductors with no atom heavier than tellurium, r²SCAN's split-off energies were typically 5% under the measured ones (in Carrier and Wei, arXiv:cond-mat/0403409), while its gaps are usually too narrow, and its spin splittings have had only one test against measurement (Sakano et al., arXiv:1205.3005)."}, "notes": ["The bands, and so the gap, were made self-consistent with spin–orbit coupling, with no atom moved.", "The remaining notes are on the crystal's structure and ground state.", "r²SCAN puts Cu's and Ag's filled d levels too high, so such a compound's gap is typically 0.6 to 1.1 eV too narrow, and can close."], "caution": "Some of these results are doubtful; see the notes after them.", "structure": {"cell": {"a": 5.521, "c": 11.083}, "sites": [["Cu", "4d", 0, 0.5, 0.25], ["Zn", "2a", 0, 0, 0], ["Si", "2b", 0, 0, 0.5], ["Se", "8i", 0.2367, 0.2367, 0.3748]], "relaxed_in": "r²SCAN", "starting_structure": "a calculated one from the Materials Project"}, "values": {"r²SCAN_gap_without_the_coupling_eV": 0.8, "r²SCAN_gap_with_the_coupling_eV": 0.76, "valence_top_at": "Γ", "conduction_bottom_at": "Γ", "valence_spin_splitting_meV": 0, "valence_spin_splitting_coefficient_α_eV_Å": "under 0.05", "conduction_spin_splitting_meV": 0, "conduction_spin_splitting_coefficient_α_eV_Å": 0.13}, "measured": ["Measured on Cu2ZnSiSe4 (orthorhombic, wurtzite-derived, Pmn21): band gap 2.2 eV.", "Measured on Cu2ZnSiSe4 (wurtz-stannite, Pmn21): band gap 2.2 eV (indirect, E parallel to c, extrapolated to 0 K)."], "ground_state": {"method": "r²SCAN", "program": "dft", "energy_above_hull_meV_per_atom": 6, "magnetic_order": "none"}, "notes_on_the_results": {"notes": ["r²SCAN's gap with the coupling, 0.76 eV, is well under HSE06's with spin–orbit coupling, 1.53, which can make the spin splittings many times too large.", "Without the coupling, neither edge is a threefold level that lies clear of the other bands, so no split-off energy is given.", "Spins at the valence edge: the band's two branches lie within 1 meV of each other. Near Γ they have no splitting that is linear in k, or one with a coefficient under 0.05 eV Å.", "Spins at the conduction edge: the band's two branches lie within 1 meV of each other. Near Γ they part by 2αk, with a linear coefficient α of 0.13 eV Å across [0 0 1] and next to nothing along it. The spins turn the opposite way to k as k goes round the point, in Dresselhaus's pattern. Their component along any one axis makes up at most 50% of their squared length, with each direction of k weighted by its splitting squared. By the same measure, Rashba's pattern makes up 0%.", "The remaining notes are on the crystal's structure and ground state.", "Another structure of this formula, one from the Materials Project in space group I-4, lies 6 meV per atom below the crystal."]}, "run_times": {"this_property": ["r²SCAN+SOC single point with band energies (8 atoms, 5×5×5 k-mesh, with a search for the band edges over many further k-points): 20 s on 16 vCPUs (AMD EPYC)."]}}